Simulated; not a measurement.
{"formula": "SrZnAl", "space_group": "Cmce", "property": "orbital make-up of the electronic states", "method": {"name": "r²SCAN, with Löwdin's projections of the states", "program": "our DFT code", "known_error": "In our tests on 61 crystals, our DFT code and VASP agreed within 0.05 eV on a centre and 1 point on a share nine times in ten, but another choice of orbitals often changes a share by 10 to 60% of itself, and typically moves a centre by 0.1 eV, or by 0.3 for an early metal's d and 0.7 for a metal's p."}, "notes": ["Our DFT code projects the states on free atoms' orbitals, made orthogonal by Löwdin's method, and our own script averages over energy, so counts and shares are approximate.", "A shell's centre is the mean energy of the middle 80% of its filled states, over all its element's atoms, and its marks are the means around their 10% and 90% points. Its count includes its share of the bonds, so a formally empty shell has one too.", "In our tests against measurement (in arXiv:1505.05245 and arXiv:2007.11150), r²SCAN put the d states of Zn and Cd 1.6 to 3.2 eV too high.", "Energies are from the Fermi level, and states are counted down to −17 eV. A shell may have gaps between its marks, so its centre is a mean and needn't be a level. Weight in a distant band can pull a mark far out, and the centre too.", "Densities of states are of both spins, and are converged to about 5%, except beside narrow peaks and in dips. Those at the Fermi level are averaged over about 0.1 eV, so beside a steep edge they take in its tail.", "The rest of the states lies in shells that aren't named, such as most elements' outer s, or in no orbital, as between the atoms. Most metals' empty p shells aren't projected on, so their neighbours' counts and shares take in part of that weight.", "The empty d shell of Sr is projected on for the shares, and not for the counts.", "The d shell of Sr is wide enough to take in part of the neighbours' states, so its weight at the Fermi level can be too high."], "values": {"filled_shells": {"Zn 3d": {"electrons_per_atom": 10.0, "centre_eV": -7.23, "lower_mark_eV": -7.4, "upper_mark_eV": -7.0}, "Al 3p": {"electrons_per_atom": 3.1, "centre_eV": -1.65, "lower_mark_eV": -4.7, "upper_mark_eV": -0.3}}, "states_at_the_fermi_level_per_eV_per_atom": 0.64, "mean_states_per_eV_per_atom_in_ranges_from_the_fermi_level": {"−1.5 to 0 eV": 0.6, "−0.3 to 0 eV": 0.66, "0 to 0.3 eV": 0.61, "0 to 1.5 eV": 0.5}, "shares_at_the_fermi_level_percent": {"Al 3p": 45, "Sr 4d": 35, "Zn 3d": 1, "the rest": 20}, "states_at_the_fermi_level_per_eV_per_atom_of_its_element": {"Sr 4d": 0.68, "Zn 3d": 0.01, "Al 3p": 0.86}}, "structure": {"cell": {"a": 8.61, "b": 9.165, "c": 7.941}, "sites": [["Sr", "8e", 0.25, 0.1243, 0.25], ["Zn", "8f", 0, 0.1245, 0.5836], ["Al", "8f", 0, 0.1258, 0.9161]], "relaxed_in": "r²SCAN", "starting_structure": "a calculated one from the Alexandria database"}, "ground_state": {"method": "r²SCAN", "program": "our DFT code", "energy_above_hull_meV_per_atom": 46, "magnetic_order": "none"}, "notes_on_the_results": {"notes": ["Within 1.5 eV of the Fermi level the density of states, per eV and atom and averaged over about 0.1 eV, is highest (0.71) at −0.25 eV. Within 1.5 eV of the Fermi level it is lowest (0.38) at +1.45 eV.", "The remaining notes are on the crystal's structure and ground state.", "Another structure of this formula, one from Alexandria in space group C2/m, lies 30 meV per atom below the crystal."]}, "run_times": {"this_property": ["Our DFT code, r²SCAN single point with density of states, 2 runs (12 atoms, 180 k-points, 1,089-point k-mesh for the density of states): 24 to 32 s each on 16 vCPUs (Intel Xeon).", "Of these, the runs added for the analysis of the shells (methods run: r²SCAN) used 6.4 vCPU-minutes.", "Of these, the runs added for the analysis of the Fermi level (methods run: r²SCAN) used 8.5 vCPU-minutes.", "A calculation may also rest on runs that weren't added for it."]}}